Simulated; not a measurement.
{"formula": "NbNiAu", "space_group": "P-6m2", "property": "plasma frequency and Fermi velocity", "method": {"name": "r²SCAN", "program": "The DFT code and BoltzTraP2 26.3.1", "known_error": "In our tests on 28 metals, its plasma frequencies missed the measured ones by 13% in the median and were mostly too high, most of all in the magnets Fe and FeSn, at 1.7 and 2.6 times the measured."}, "notes": ["BoltzTraP2 interpolated the bands from 351 irreducible k-points. The sums over the Fermi surface are at 300 K, without spin–orbit coupling. The plasma frequency is Drude's, unscreened. All electrons are taken to have one mean free path λ, which isn't calculated. Correlations that make electrons heavier are left out."], "structure": {"cell": {"a": 4.386, "c": 2.708}, "sites": [["Nb", "1a", 0, 0, 0], ["Ni", "1d", "1/3", "2/3", 0.5], ["Au", "1f", "2/3", "1/3", 0.5]], "relaxed_in": "r²SCAN", "starting_structure": "a calculated one from the Alexandria database"}, "values": {"plasma_frequency_eV": 5.83, "rms_fermi_velocity_1e5_m_per_s": 5.13, "resistivity_times_mean_free_path_1e-16_ohm_m2": 7.94, "lowest_plasma_frequency_eV": 5.16, "highest_plasma_frequency_eV": 6.99, "resistivity_times_mean_free_path_along_best_axis_1e-16_ohm_m2": 5.65, "resistivity_times_mean_free_path_along_worst_axis_1e-16_ohm_m2": 9.96}, "ground_state": {"method": "r²SCAN", "program": "dft", "energy_above_hull_meV_per_atom": 99, "magnetic_order": "none", "kind_of_order_is_decided_in_this_method": false}, "notes_on_the_results": {"notes": ["The plasma frequency is 5.16 eV in the ab plane and 6.99 along c, with a root mean square of 5.83. On their own k-mesh, these sums have 0.74 states per eV and atom at the Fermi level.", "The resistivity times λ is 9.96 × 10⁻¹⁶ Ω m² in the ab plane and 5.65 along c, with a harmonic mean of 7.94."]}, "run_times": {"this_property": ["r²SCAN single point with band energies, 3 runs (3 atoms, 1,215 k-points): from 10 s (bands at 144 k-points) to 21 s (bands at 320 k-points) on 4 vCPUs (Intel Xeon), summing to 44 s.", "BoltzTraP2, band interpolation and Boltzmann transport, 2 runs (3 atoms, 4 bands): 9 s (144 irreducible k-points) and 10 s (351 irreducible k-points) on 4 vCPUs (AMD EPYC).", "Together these used 4.2 vCPU-minutes."]}}